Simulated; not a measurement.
{"formula": "ZrSnSe4", "space_group": "Imm2", "property": "large polarons", "method": {"name": "r²SCAN+rVV10, by Fröhlich's model and Feynman's solution of it, from the band masses, the Born charges and the vibrations at Γ, with the response to a field in r²SCAN", "program": "dft", "known_error": "In our tests on six simple semiconductors and halides, the electrons' coupling lay within 20% of the value that follows from measurements in five (listed by Devreese, arXiv:cond-mat/0004497) and was half of it in CuCl (whose measured phonon we took from memory), and holes, edges of d or f bands and compounds of Pb, Bi or Po weren't tested."}, "notes": ["Spin–orbit coupling is left out. Where an edge is made of the levels of Sn or Se, other than s levels, it can change that carrier's mass severalfold, and the other values change with the mass.", "Masses are in electron masses, at the polar phonons' energy from each band edge, and α is the Fröhlich coupling. The model leaves out short-range forces, which can trap a carrier whatever its α.", "Here k is in the reciprocal vectors of the cell that is given."], "caution": "Some of these results are doubtful; see the notes after them.", "structure": {"cell": {"a": 3.801, "b": 5.611, "c": 14.906}, "sites": [["Zr", "2a", 0, 0, 0], ["Sn", "2a", 0, 0, 0.317], ["Se", "2b", 0, 0.5, 0.3698], ["Se", "2b", 0, 0.5, 0.946], ["Se", "4d", 0, 0.2901, 0.6108]], "relaxed_in": "r²SCAN+rVV10", "starting_structure": "a calculated one, made by putting other elements into a structure from the Materials Project or the Crystallography Open Database and relaxing it with the learned potential PET-OMat"}, "values": {"electron_frohlich_coupling": 1.01, "electron_polaron_binding_meV": 19, "electron_polaron_mass_m_e": 0.56, "hole_frohlich_coupling": 1.05, "hole_polaron_binding_meV": 20, "hole_polaron_mass_m_e": 0.68, "mean_longitudinal_polar_phonon_meV": 18}, "ground_state": {"method": "r²SCAN+rVV10", "program": "dft", "energy_above_hull_meV_per_atom": 58, "magnetic_order": "none"}, "notes_on_the_results": {"notes": ["ε∞ is 9.74 and ε₀ is 18.9, and 1/ε∞ − 1/ε₀, as a mean over directions, is 0.0465. The longitudinal polar modes that screen most lie between 7 and 29 meV. One mean stands for them only roughly.", "Electrons, at a point near k = (0.28, 0.5, 0.5): the conductivity mass is 0.39, and α uses ⟨√m⟩² = 0.72. Summed over the polar modes, α is 1.01, and with a mean phonon of 19 meV the length √(ħ/2mω) is 16.7 Å. The polaron is bound by 19.5 meV, and its mass is 0.56. With the band's anisotropy, the coupling is taken to add to the polaron's mass as α = 1.93 would in a round band. By direction and band, the masses run from about 0.14 to 10 or more, so one mass stands for them only roughly. Another valley at a point near k = (0, 0.53, 0), 0.07 eV further from the gap, is left out.", "Holes, at a point near k = (0, 0.1, 1): the conductivity mass is 0.54, and α uses ⟨√m⟩² = 0.63. Summed over the polar modes, α is 1.05, and with a mean phonon of 18 meV the length √(ħ/2mω) is 18.1 Å. The polaron is bound by 19.6 meV, and its mass is 0.68. With the band's anisotropy, the coupling is taken to add to the polaron's mass as α = 1.26 would in a round band. By direction and band, the masses run from about 0.29 to 2.1 or more, so one mass stands for them only roughly.", "With so narrow a calculated gap, ε∞ and a light band's mass can be far off, and the polarons' values with them.", "The remaining notes are on the crystal's structure and ground state.", "In r²SCAN+rVV10, a gap as narrow as this crystal's is often half the real one, or less."]}, "run_times": {"this_property": ["r²SCAN+rVV10 finite-difference Γ-point phonons with their ground state (6 atoms, 200 k-points): 3.1 min on 4 vCPUs (Intel Xeon 6975P-C).", "r²SCAN DFPT permittivity and Born charges with their ground state (6 atoms, 200 k-points, 1,350-point k-mesh for the density and further k-points of its own for the field's response): 81 s on 16 vCPUs (AMD EPYC).", "r²SCAN+rVV10 single point with band energies (6 atoms, 200 k-points, bands at 197 k-points): 11 s on 16 vCPUs (AMD EPYC).", "r²SCAN+rVV10 single point with band energies, 5 runs (6 atoms, 200 k-points): from 16 s (bands at 1 k-point) to 32 s (bands at 99 k-points) on 4 vCPUs (Intel Xeon), summing to 1.9 min.", "Together these used 44 vCPU-minutes."]}}